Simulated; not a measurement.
{"formula": "Mn2SiO4", "space_group": "Pnma", "property": "relaxed structure and ground state", "method": {"name": "vdW-DF2", "program": "VASP 6.6.1", "in_general": "The crystal is relaxed with density functional theory in VASP, a plane-wave PAW code, using vdW-DF2, a nonlocal van der Waals functional, with spin. DFT starts from a learned potential's guess (PET-MAD or PET-OMat) where that lies near the starting structure, and from the starting structure too where the guess goes far. A few collinear magnetic orders are tried wherever a moment survives, and the relaxation keeps the starting symmetry unless such an order lowers it. All this is at 0 K, for perfectly ordered crystals, without zero-point energy, spin–orbit coupling or a Hubbard U. VASP gives the energies, forces and stresses, and our own optimiser moves the atoms and the cell, with the stress corrected for the finite cutoff.", "caveats": ["This functional's exchange is a GGA's, which makes a magnetic insulator's gap far too narrow, or closes it. In our test rev-vdW-DF2 gave NiCl₂ 1.0 eV, where HSE06 gave 4.2."]}, "notes": ["This functional's exchange is a GGA's, which makes a magnetic insulator's gap far too narrow, or closes it. In our test rev-vdW-DF2 gave NiCl₂ 1.0 eV, where HSE06 gave 4.2."], "caution": "Some of these results are doubtful; see the notes after them.", "structure": {"cell": {"a": 10.787, "b": 6.373, "c": 5.002}, "sites": [["Mn", "4a", 0, 0, 0], ["Mn", "4c", 0.2149, 0.25, 0.4849], ["Si", "4c", 0.402, 0.25, 0.929], ["O", "4c", 0.0451, 0.25, 0.7108], ["O", "4c", 0.406, 0.25, 0.2572], ["O", "8d", 0.1642, 0.5411, 0.2891]], "relaxed_in": "vdW-DF2", "starting_structure": "a measured one from the Crystallography Open Database", "before_relaxation": {"space_group": "Pnma", "cell": {"a": 10.6, "b": 6.258, "c": 4.903}, "sites": [["Mn", "4a", 0, 0, 0], ["Mn", "4c", 0.2197, 0.25, 0.488], ["Si", "4c", 0.4034, 0.25, 0.9275], ["O", "4c", 0.044, 0.25, 0.711], ["O", "4c", 0.4069, 0.25, 0.2577], ["O", "8d", 0.1636, 0.5417, 0.2874]]}}, "values": {"volume_Å3_per_atom": 12.28, "density_g_per_cm3": 3.9, "formation_energy_eV_per_atom": -2.213, "band_gap_eV": 1.31, "least_direct_gap_eV": 1.31, "magnetic_order": "antiferromagnetic", "net_spin_moment_μB_per_formula_unit": 0.0, "largest_atomic_spin_moment_μB": 4.16}, "measured": ["Measured at an unlisted temperature: a = 10.600 Å, b = 6.258 Å and c = 4.903 Å (Yamazaki and Toraya, Journal of Applied Crystallography, 1999; COD 9015849). The relaxed volume is 5.7% larger. In the measured cell, the relaxed fractional coordinates put every atom within 0.06 Å of its measured place."], "notes_on_the_results": {"notes": ["Relaxed Mn₂SiO₄: space group Pnma, 28 atoms in the primitive cell, 12.28 Å³ per atom, 3.90 g/cm³", "Neighbours: Mn1 has 6 O (2 at 2.21, 2 at 2.25 and 2 at 2.30 Å) [MnO₆ octahedron, angles 71 to 109°]. Mn2 has 6 O at 2.15 to 2.41 Å [MnO₆ octahedron, uneven bonds, angles 67 to 118°]. Si has 4 O (1 at 1.64, 2 at 1.67 and 1 at 1.69 Å) [SiO₄ tetrahedron, angles 103 to 116°]. O1 has 1 Si at 1.69 Å and 3 Mn (1 at 2.15 and 2 at 2.21 Å). O2 has 1 Si at 1.64 Å and 3 Mn (2 at 2.25 and 1 at 2.36 Å). O3 has 1 Si at 1.67 Å and 3 Mn (1 at 2.17, 1 at 2.30 and 1 at 2.41 Å). The shortest Mn–Si distance is 2.87 Å, Mn–Mn 3.19 Å and Si–Si 3.89 Å.", "Formation energy: −2.213 eV per atom, from antiferromagnetic γ-Mn (space group I4/mmm, not its usual form), Si (space group Fd-3m) and O₂ molecules.", "Magnetism: antiferromagnetic, with no net moment. Spins are parallel out to 3.46 Å, and opposed in all of the Mn1–Mn2 pairs at 3.71 Å and in all at 3.81 Å. The spins form alternating (001) layers, 2.5 Å apart. The moments within atomic spheres, whose radii are about 0.4 of each atom's shortest bond and so grow with it, are Mn1 ±4.16, Mn2 ±4.11, O1 ±0.04, O2 ±0.09 μB.", "This is the lowest state found from 35 collinear starts. On the structure relaxed from parallel spins, rougher runs with fewer k-points give the states these energies in meV per Mn, by the share of pairs that are opposed: all of Mn1–Mn1 at 3.20 Å, half of Mn1–Mn2 at 3.75 Å, all of Mn1–Mn1 at 5.94 Å and all at 5.98 Å, −58; all of Mn1–Mn1 at 3.20 Å, half of Mn1–Mn2 at 3.75 Å, all of Mn1–Mn1 at 5.94 Å and none at 5.98 Å, −58; this order (none of Mn1–Mn1 at 3.20 Å and all of Mn1–Mn2 at 3.75 Å), −57; parallel, 0. With each relaxed and with the full k-points, this state lies 61 meV per Mn below parallel spins. The order that is lowest in the list has no final run to set against this one, so the pattern of the opposed spins is in doubt. The list leaves out further states, from −57 up.", "By our own fit to the orders' energies, the Mn1–Mn1 pairs at 3.20 Å favour opposed spins, yet this order has them parallel. So a non-collinear order, which this search leaves out, is likely to be lower.", "Band gap (vdW-DF2): 1.31 eV, direct, at Γ. The valence bands are as high at the zone-boundary point k = (0.5, 0, 0), to within 0.01 eV. Here k is in the reciprocal axes of the conventional cell."], "on_the_method": {"caveats": ["The order that is lowest in the list has no final run to set against this one, so the pattern of the opposed spins is in doubt."]}}, "run_times": {"this_calculation": ["The learned potential PET-OMat, first guess at the structure, which DFT may not use (28 atoms): 11 s on 4 vCPUs (Intel Xeon).", "VASP, vdW-DF2 single point, 41 runs (spin-polarised): from 1.7 min (28 atoms, 24 k-points, light settings) to 8.3 min (56 atoms, 12 k-points, light settings) on 32 vCPUs, summing to 2.3 h.", "The learned potential PET-OMat, finite-difference Hessian to precondition DFT's relaxation, 3 runs (28 atoms): 10 to 15 s each on 4 vCPUs, summing to 35 s.", "VASP, vdW-DF2 relaxation, 3 runs (28 atoms, spin-polarised): from 6.0 min (18 k-points, 3 steps) to 14 min (18 k-points, 4 steps) on 32 vCPUs (AMD EPYC), summing to 32 min.", "VASP, vdW-DF2 single point with band energies (28 atoms, 60 k-points, bands at 110 k-points, spin-polarised): 35 min on 32 vCPUs (AMD EPYC).", "Together these used 109 vCPU-hours."]}}